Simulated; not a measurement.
{"formula": "Rh3Pt3B2", "space_group": "Cmcm", "property": "Bader charges", "method": {"name": "r²SCAN, with Bader's analysis of the density", "program": "our DFT code", "known_error": "In our tests on over 100 crystals, our DFT code's and VASP's mean charges of an element differed by 0.01 e in the median, and by about 0.3 e at most, in perchlorates, where our DFT code's match a calculation with all the electrons."}, "notes": ["Sites are numbered by element in the order of the structure's list, and are given only where an element's atoms differ by 0.05 e or more.", "A Bader charge is not an oxidation state: in a salt it's usually smaller, and in an alloy it also counts how the atoms share the space.", "Our own script averages the atoms' charges, and gives any maximum of the density on a bond between two like atoms of a non-metal or metalloid to those atoms.", "Electrons between the atoms, as in an electride, count as an atom's unless the density has a maximum there.", "The values leave out spin–orbit coupling."], "values": {"mean_charges_e": {"Rh": 0.05, "Pt": -0.27, "B": 0.33}, "charges_of_unlike_sites_e": {"Pt1": -0.15, "Pt2": -0.33}, "mean_basin_volumes_Å3": {"Rh": 14.0, "Pt": 16.3, "B": 6.1}}, "structure": {"cell": {"a": 3.577, "b": 10.56, "c": 10.918}, "sites": [["Rh", "4c", 0, 0.1585, 0.25], ["Rh", "8f", 0, 0.1545, 0.5025], ["Pt", "4c", 0, 0.8502, 0.25], ["Pt", "8f", 0, 0.491, 0.6255], ["B", "8f", 0, 0.3091, 0.1161]], "relaxed_in": "r²SCAN", "starting_structure": "a calculated one from the Alexandria database"}, "ground_state": {"method": "r²SCAN", "program": "our DFT code", "energy_above_hull_meV_per_atom": 54, "magnetic_order": "none"}, "run_times": {"this_property": ["Our DFT code, r²SCAN single point with Bader charges (16 atoms, 450 k-points): 22 s on 16 vCPUs (Intel Xeon)."]}}